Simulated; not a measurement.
{"film": "amorphous In–Ga–Zn oxide (In:Ga:Zn = 2:1:1)", "defect": "one H in an oxygen vacancy", "method": "Plane-wave PAW DFT in VASP 6.6.1, with the potentials In_d, Ga_d_GW, Zn, O and H, at 450 eV, in a periodic amorphous cell of about 72 metal atoms, made self-consistent at the one k-point (¼, ¼, ¼). Each run begins with a rough one in PBEsol, which in a charged cell gives a BRMIX warning, as it starts from neutral atoms. Every run is a single point at a structure that r²SCAN relaxed in our DFT code, in a cell that a learned potential had quenched. A defect's structure is a minimum from a search about one site. It needn't be the lowest there, nor its charge the stable one. The cell has one defect for about 100 O, and a uniform background cancels any charge. Its O are matched to the perfect film's by the least movement, which also names any vacant site, and a distance from the defect is from the nearest of that site and its H. r²SCAN and LAK are meta-GGAs, and HSE06 is a screened hybrid. A shift is a core electron's binding energy, as XPS sees it, less its element's mean in the perfect cell. An initial-state shift has no hole, and is that of the depth of r²SCAN's 1s level, for the metals too. A shift with the hole comes from the cost in total energy of taking an electron from one atom's O 1s, In 3d, Ga 2p or Zn 2p shell and out of the cell, while the valence electrons relax, without spin, and the atoms and the other core electrons are held. That cost less the 1s level's depth is set against its mean over eight O, or two atoms of that metal, drawn at random from the perfect cell, and the difference is added to the initial-state shift. A defect's cell is aligned with the perfect one on the levels of the half of the atoms that lie furthest from the defect. The atoms described are any hydroxyl's O, the nearest metal to any H on metal and, where electrons are trapped, the nearby metal or pair of metals whose spheres gain most s electrons in r²SCAN. Beside an H, those must also match the metals that hold the electrons in our DFT code. If that leaves no O or no metal, the most changed one is added, which is that within 4 Å whose 1s level the defect moves most, up or down. In, Ga and Zn count as bonded to O within 2.65, 2.35 and 2.5 Å, and to H within 2.45, 2.2 and 2.25, and H to O within 1.3. Sites with no such form, which can be most of them, give no value. Two sites that lead to one form count once, and a quantity is over those that have it in all its methods.", "film's_making": "The film is modelled by 8 cubic, periodic and stoichiometric cells of 171 atoms, with no surface and no hydrogen of their own. A learned potential cooled each from a melt, at 10 K/ps from 1,900 to 700 K, at no pressure. r²SCAN relaxed the cells to zero pressure, though a cube keeps a shear stress of about 1 GPa, and aged them: it put a vacancy (neutral, and +2) or a proton at each O, or a hydride beside each metal atom, relaxed, undid that and relaxed again, and kept any form that was over 0.04 eV lower with no O–O or metal–metal bond. A wider search can still find lower ones. A sputtered or ALD film isn't made so, and its structure may differ.", "known_errors": "An initial-state shift can have the wrong sign beside a defect: in our first 450 or so defects, r²SCAN's hole added 0.4 to 1.0 eV at a hydroxyl, and took 0.3 to 1.0 eV from a metal with trapped electrons, 0.2 ± 0.1 from a hydride's metal and 0.1 ± 0.2 from an O beside a vacancy. Beside a charged defect that was alone, with no free carriers, the shifts would be roughly 0.2 eV higher for each positive charge and lower for each negative one, which can be 100% of them, and that isn't added. The few drawn atoms leave the zero of the shifts with a hole unsure by about 0.04 eV, or 8% of a shift of 0.5 eV. In five defects' cells, a cutoff of 600 eV or four k-points moved r²SCAN's shifts by at most 0.01 eV, or 2% of their mean size. Between gases, such shifts were within about 5% of those of PySCF with all electrons, though each metal had only two or three gases. No larger cell was tried, and no second code has repeated a film.", "lab_check": "Against hydroxyls' measured O 1s shifts in eight crystalline hydroxides and oxyhydroxides, r²SCAN's were 14% (0.16 eV) off on average, mostly too small, which passes our bar of 25%. LAK's and HSE06's were 12% off. In amorphous InGaZnO₄, ZnGa₂O₄ and ZnAl₂O₄, seven separations of O 1s from a metal's line, less the same in that metal's own oxide, were 92% (0.23 eV) off in r²SCAN, which misses that bar, though the sources themselves scatter by 0.1 to 0.3 eV. The shifts of metal–metal bonds in GaSe and InSe had the right sign and were 33% too small, but are too few for a test. No shift at a vacancy or a hydride was checked.", "summary_of": "XPS shifts", "density_g/cm³": 6.1, "cells": 8, "the Ga 2p shift of a metal with a share of the trapped electrons at charge −1 (with two electrons trapped on metals), with the hole, in eV": {"values": 21, "how_many_of_those_are_of_a_form_that": {"lies over another that a wider search found at its site": 12, "is of a sort that in HSE06 is almost never as stable as charge +1, except in Ga-rich films with no In": 21, "is shallow in r²SCAN, and may ionise in a larger cell": 13, "relaxes to another structure in HSE06": 2, "leaves a lasting rearrangement of the film": 3}, "mean": {"r²SCAN": -0.45, "LAK": -0.47, "HSE06": -0.48}, "standard_deviation": {"r²SCAN": 0.24, "LAK": 0.26, "HSE06": 0.26}, "least": {"r²SCAN": -1.08, "LAK": -1.13, "HSE06": -1.17}, "most": {"r²SCAN": 0.02, "LAK": 0.04, "HSE06": 0.03}, "mean_by_the_atom's_neighbours,_or_for_a_hydroxyl's_H_by_its_O's": {"3 O (16 values)": {"r²SCAN": -0.52, "LAK": -0.56, "HSE06": -0.56}, "4 O (3 values)": {"r²SCAN": -0.22, "LAK": -0.21, "HSE06": -0.25}}}, "the Ga 2p shift of the nearest metal to an H on metal at charge +1, with the hole, in eV": {"values": 8, "mean": {"r²SCAN": 0.25, "LAK": 0.25, "HSE06": 0.27}, "standard_deviation": {"r²SCAN": 0.24, "LAK": 0.24, "HSE06": 0.24}, "least": {"r²SCAN": -0.08, "LAK": -0.11, "HSE06": -0.05}, "most": {"r²SCAN": 0.6, "LAK": 0.59, "HSE06": 0.63}}, "the Ga 2p shift of the nearest metal to an H on metal at charge −1 (with two electrons trapped on metals), with the hole, in eV": {"values": 10, "how_many_of_those_are_of_a_form_that": {"is shallow in r²SCAN, and may ionise in a larger cell": 9, "leaves a lasting rearrangement of the film": 2, "lies over another that a wider search found at its site": 8, "is of a sort that in HSE06 is almost never as stable as charge +1, except in Ga-rich films with no In": 10, "relaxes to another structure in HSE06": 3}, "mean": {"r²SCAN": -0.08, "LAK": -0.09, "HSE06": -0.1}, "standard_deviation": {"r²SCAN": 0.34, "LAK": 0.34, "HSE06": 0.37}, "least": {"r²SCAN": -0.65, "LAK": -0.66, "HSE06": -0.7}, "most": {"r²SCAN": 0.29, "LAK": 0.28, "HSE06": 0.31}}, "the In 3d shift of a metal with a share of the trapped electrons at charge −1 (with two electrons trapped on metals), with the hole, in eV": {"values": 33, "how_many_of_those_are_of_a_form_that": {"is shallow in r²SCAN, and may ionise in a larger cell": 27, "lies over another that a wider search found at its site": 18, "is of a sort that in HSE06 is almost never as stable as charge +1, except in Ga-rich films with no In": 33, "leaves a lasting rearrangement of the film": 5, "relaxes to another structure in HSE06": 1}, "mean": {"r²SCAN": -0.49, "LAK": -0.5, "HSE06": -0.55}, "standard_deviation": {"r²SCAN": 0.2, "LAK": 0.21, "HSE06": 0.22}, "least": {"r²SCAN": -0.81, "LAK": -0.83, "HSE06": -0.94}, "most": {"r²SCAN": 0.03, "LAK": 0.03, "HSE06": 0.02}, "mean_by_the_atom's_neighbours,_or_for_a_hydroxyl's_H_by_its_O's": {"3 O (8 values)": {"r²SCAN": -0.5, "LAK": -0.51, "HSE06": -0.56}, "4 O (14 values)": {"r²SCAN": -0.45, "LAK": -0.47, "HSE06": -0.51}, "4 O and 1 H (3 values)": {"r²SCAN": -0.31, "LAK": -0.34, "HSE06": -0.35}, "5 O (5 values)": {"r²SCAN": -0.61, "LAK": -0.63, "HSE06": -0.67}}}, "the In 3d shift of the nearest metal to an H on metal at charge +1, with the hole, in eV": {"values": 9, "how_many_of_those_are_of_a_form_that": {"leaves a lasting rearrangement of the film": 3}, "mean": {"r²SCAN": 0.14, "LAK": 0.14, "HSE06": 0.14}, "standard_deviation": {"r²SCAN": 0.22, "LAK": 0.22, "HSE06": 0.23}, "least": {"r²SCAN": -0.27, "LAK": -0.27, "HSE06": -0.27}, "most": {"r²SCAN": 0.35, "LAK": 0.36, "HSE06": 0.37}, "mean_by_the_atom's_neighbours,_or_for_a_hydroxyl's_H_by_its_O's": {"4 O and 1 H (6 values)": {"r²SCAN": 0.18, "LAK": 0.18, "HSE06": 0.18}, "5 O and 1 H (3 values)": {"r²SCAN": 0.06, "LAK": 0.07, "HSE06": 0.06}}}, "the In 3d shift of the nearest metal to an H on metal at charge −1 (with two electrons trapped on metals), with the hole, in eV": {"values": 10, "how_many_of_those_are_of_a_form_that": {"is shallow in r²SCAN, and may ionise in a larger cell": 7, "lies over another that a wider search found at its site": 4, "is of a sort that in HSE06 is almost never as stable as charge +1, except in Ga-rich films with no In": 10, "leaves a lasting rearrangement of the film": 2}, "mean": {"r²SCAN": -0.13, "LAK": -0.13, "HSE06": -0.15}, "standard_deviation": {"r²SCAN": 0.2, "LAK": 0.2, "HSE06": 0.21}, "least": {"r²SCAN": -0.57, "LAK": -0.58, "HSE06": -0.61}, "most": {"r²SCAN": 0.15, "LAK": 0.15, "HSE06": 0.16}, "mean_by_the_atom's_neighbours,_or_for_a_hydroxyl's_H_by_its_O's": {"4 O and 1 H (6 values)": {"r²SCAN": -0.03, "LAK": -0.03, "HSE06": -0.04}, "5 O and 1 H (4 values)": {"r²SCAN": -0.29, "LAK": -0.29, "HSE06": -0.32}}}, "the O 1s shift of the most changed O within 4 Å at charge +1, with the hole, in eV": {"values": 24, "how_many_of_those_are_of_a_form_that": {"leaves a lasting rearrangement of the film": 4}, "mean": {"r²SCAN": 0.26, "LAK": 0.26, "HSE06": 0.26}, "standard_deviation": {"r²SCAN": 0.37, "LAK": 0.38, "HSE06": 0.39}, "least": {"r²SCAN": -0.53, "LAK": -0.51, "HSE06": -0.56}, "most": {"r²SCAN": 0.87, "LAK": 0.84, "HSE06": 0.88}, "mean_by_the_atom's_neighbours,_or_for_a_hydroxyl's_H_by_its_O's": {"In2GaZn (4 values)": {"r²SCAN": 0.24, "LAK": 0.23, "HSE06": 0.24}, "In2Zn2 (3 values)": {"r²SCAN": 0.34, "LAK": 0.34, "HSE06": 0.33}, "In3Ga (5 values)": {"r²SCAN": 0.47, "LAK": 0.48, "HSE06": 0.5}}}, "the O 1s shift of the most changed O within 4 Å at charge −1 (with two electrons trapped on metals), with the hole, in eV": {"values": 34, "how_many_of_those_are_of_a_form_that": {"is shallow in r²SCAN, and may ionise in a larger cell": 26, "lies over another that a wider search found at its site": 21, "is of a sort that in HSE06 is almost never as stable as charge +1, except in Ga-rich films with no In": 34, "leaves a lasting rearrangement of the film": 6, "relaxes to another structure in HSE06": 3}, "mean": {"r²SCAN": -0.25, "LAK": -0.27, "HSE06": -0.27}, "standard_deviation": {"r²SCAN": 0.45, "LAK": 0.45, "HSE06": 0.46}, "least": {"r²SCAN": -1.0, "LAK": -1.02, "HSE06": -1.02}, "most": {"r²SCAN": 0.6, "LAK": 0.58, "HSE06": 0.64}, "mean_by_the_atom's_neighbours,_or_for_a_hydroxyl's_H_by_its_O's": {"In2Ga (6 values)": {"r²SCAN": -0.05, "LAK": -0.05, "HSE06": -0.04}, "In2Zn (3 values)": {"r²SCAN": -0.81, "LAK": -0.83, "HSE06": -0.86}, "In3 (5 values)": {"r²SCAN": -0.74, "LAK": -0.75, "HSE06": -0.76}, "In3Zn (3 values)": {"r²SCAN": -0.34, "LAK": -0.37, "HSE06": -0.37}, "InGaZn (5 values)": {"r²SCAN": -0.32, "LAK": -0.34, "HSE06": -0.37}}}, "the Zn 2p shift of a metal with a share of the trapped electrons at charge −1 (with two electrons trapped on metals), with the hole, in eV": {"values": 5, "how_many_of_those_are_of_a_form_that": {"is shallow in r²SCAN, and may ionise in a larger cell": 4, "leaves a lasting rearrangement of the film": 2, "lies over another that a wider search found at its site": 4, "is of a sort that in HSE06 is almost never as stable as charge +1, except in Ga-rich films with no In": 5, "relaxes to another structure in HSE06": 1}, "mean": {"r²SCAN": 0.2, "LAK": 0.16, "HSE06": 0.15}, "standard_deviation": {"r²SCAN": 0.25, "LAK": 0.26, "HSE06": 0.29}, "least": {"r²SCAN": -0.23, "LAK": -0.28, "HSE06": -0.35}, "most": {"r²SCAN": 0.41, "LAK": 0.39, "HSE06": 0.4}}, "the Zn 2p shift of the nearest metal to an H on metal at charge +1, with the hole, in eV": {"values": 7, "how_many_of_those_are_of_a_form_that": {"leaves a lasting rearrangement of the film": 1}, "mean": {"r²SCAN": 0.42, "LAK": 0.44, "HSE06": 0.43}, "standard_deviation": {"r²SCAN": 0.22, "LAK": 0.24, "HSE06": 0.22}, "least": {"r²SCAN": 0.18, "LAK": 0.2, "HSE06": 0.18}, "most": {"r²SCAN": 0.83, "LAK": 0.89, "HSE06": 0.85}, "mean_by_the_atom's_neighbours,_or_for_a_hydroxyl's_H_by_its_O's": {"3 O and 1 H (4 values)": {"r²SCAN": 0.45, "LAK": 0.46, "HSE06": 0.47}, "4 O and 1 H (3 values)": {"r²SCAN": 0.38, "LAK": 0.41, "HSE06": 0.39}}}, "the Zn 2p shift of the nearest metal to an H on metal at charge −1 (with two electrons trapped on metals), with the hole, in eV": {"values": 13, "how_many_of_those_are_of_a_form_that": {"is shallow in r²SCAN, and may ionise in a larger cell": 9, "is of a sort that in HSE06 is almost never as stable as charge +1, except in Ga-rich films with no In": 13, "leaves a lasting rearrangement of the film": 2, "lies over another that a wider search found at its site": 8}, "mean": {"r²SCAN": 0.01, "LAK": -0.01, "HSE06": -0.01}, "standard_deviation": {"r²SCAN": 0.27, "LAK": 0.29, "HSE06": 0.29}, "least": {"r²SCAN": -0.48, "LAK": -0.53, "HSE06": -0.53}, "most": {"r²SCAN": 0.42, "LAK": 0.44, "HSE06": 0.39}, "mean_by_the_atom's_neighbours,_or_for_a_hydroxyl's_H_by_its_O's": {"3 O and 1 H (9 values)": {"r²SCAN": 0.11, "LAK": 0.08, "HSE06": 0.1}, "4 O and 1 H (4 values)": {"r²SCAN": -0.21, "LAK": -0.23, "HSE06": -0.26}}}, "the change from the perfect film in the mean initial-state shift of the O within 4 Å of the defect at charge +1, in eV": {"values": 24, "how_many_of_those_are_of_a_form_that": {"leaves a lasting rearrangement of the film": 4}, "mean": {"r²SCAN": 0.11}, "standard_deviation": {"r²SCAN": 0.09}, "least": {"r²SCAN": -0.14}, "most": {"r²SCAN": 0.24}}, "the change from the perfect film in the mean initial-state shift of the O within 4 Å of the defect at charge −1 (with two electrons trapped on metals), in eV": {"values": 34, "how_many_of_those_are_of_a_form_that": {"is shallow in r²SCAN, and may ionise in a larger cell": 26, "lies over another that a wider search found at its site": 21, "is of a sort that in HSE06 is almost never as stable as charge +1, except in Ga-rich films with no In": 34, "leaves a lasting rearrangement of the film": 6, "relaxes to another structure in HSE06": 3}, "mean": {"r²SCAN": -0.06}, "standard_deviation": {"r²SCAN": 0.09}, "least": {"r²SCAN": -0.24}, "most": {"r²SCAN": 0.17}}, "the change from the perfect film in the number of the cell's O with an initial-state shift of over +0.8 eV at charge +1": {"values": 24, "how_many_of_those_are_of_a_form_that": {"leaves a lasting rearrangement of the film": 4}, "mean": {"r²SCAN": 0.58}, "standard_deviation": {"r²SCAN": 0.88}, "least": {"r²SCAN": -1.0}, "most": {"r²SCAN": 3.0}}, "the change from the perfect film in the number of the cell's O with an initial-state shift of over +0.8 eV at charge −1 (with two electrons trapped on metals)": {"values": 34, "how_many_of_those_are_of_a_form_that": {"is shallow in r²SCAN, and may ionise in a larger cell": 26, "lies over another that a wider search found at its site": 21, "is of a sort that in HSE06 is almost never as stable as charge +1, except in Ga-rich films with no In": 34, "leaves a lasting rearrangement of the film": 6, "relaxes to another structure in HSE06": 3}, "mean": {"r²SCAN": -0.03}, "standard_deviation": {"r²SCAN": 0.87}, "least": {"r²SCAN": -2.0}, "most": {"r²SCAN": 2.0}}}